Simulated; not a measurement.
{"formula": "KTl2Sn2Br7", "space_group": "Imm2", "property": "orbital make-up of the electronic states", "method": {"name": "r²SCAN+rVV10, with Löwdin's projections of the states", "program": "our DFT code", "known_error": "In our tests on 61 crystals, our DFT code and VASP agreed within 0.05 eV on a centre and 1 point on a share nine times in ten, but another choice of orbitals often changes a share by 10 to 60% of itself, and typically moves a centre by 0.1 eV, or by 0.3 for an early metal's d and 0.7 for a metal's p."}, "notes": ["Our DFT code projects the states on free atoms' orbitals, made orthogonal by Löwdin's method, and our own script averages over energy, so counts and shares are approximate.", "A shell's centre is the mean energy of the middle 80% of its filled states, over all its element's atoms, and its marks are the means around their 10% and 90% points. Its count includes its share of the bonds, so a formally empty shell has one too.", "Energies are from the valence-band top, and states are counted down to −17 eV. A shell may have gaps between its marks, so its centre is a mean and needn't be a level. Weight in a distant band can pull a mark far out, and the centre too.", "The shares of the highest filled and the lowest empty state are means over any states that are degenerate with them. Those within 0.3 eV can differ, since a flatter band nearby can outweigh that state.", "The rest of the states lies in shells that aren't named, such as most elements' outer s, or in no orbital, as between the atoms. Most metals' empty p shells aren't projected on, so their neighbours' counts and shares take in part of that weight.", "These states are calculated without spin–orbit coupling, which would split Br 4p, Sn 5p and Tl 6p.", "The remaining notes are on the crystal's structure and ground state.", "Without spin–orbit coupling, the gap in r²SCAN+rVV10 of a halide of Tl or Pb is typically about 10% too narrow.", "With spin–orbit coupling a gap in r²SCAN+rVV10 is usually too narrow, so it needn't be nearer the real one than the gap without."], "values": {"filled_shells": {"K 3p": {"electrons_per_atom": 6.0, "centre_eV": -13.88, "lower_mark_eV": -13.9, "upper_mark_eV": -13.8}, "Tl 6s": {"electrons_per_atom": 1.9, "centre_eV": -4.54, "lower_mark_eV": -5.9, "upper_mark_eV": -1.4}, "Tl 6p": {"electrons_per_atom": 0.8, "centre_eV": null, "lower_mark_eV": null, "upper_mark_eV": -2.0}, "Sn 5s": {"electrons_per_atom": 1.8, "centre_eV": -5.63, "lower_mark_eV": -8.7, "upper_mark_eV": -0.7}, "Sn 5p": {"electrons_per_atom": 1.6, "centre_eV": null, "lower_mark_eV": null, "upper_mark_eV": -1.6}, "Br 4p": {"electrons_per_atom": 5.4, "centre_eV": -2.71, "lower_mark_eV": -4.6, "upper_mark_eV": -1.6}}, "shares_within_0.3_eV_of_the_valence_band_top_percent": {"Br 4p": 55, "Sn 5s": 30, "Sn 5p": 8, "Tl 6s": 2, "Tl 6p": 2, "the rest": 2}, "shares_within_0.3_eV_of_the_conduction_band_bottom_percent": {"Sn 5p": 46, "Tl 6p": 26, "Br 4p": 11, "Sn 5s": 3, "Tl 6s": 2, "the rest": 11}, "shares_of_the_highest_filled_state_percent": {"Br 4p": 57, "Sn 5s": 31, "Sn 5p": 4, "Tl 6p": 3, "Tl 6s": 3, "the rest": 2}, "shares_of_the_lowest_empty_state_percent": {"Sn 5p": 47, "Tl 6p": 22, "Br 4p": 12, "Sn 5s": 5, "Tl 6s": 4, "the rest": 9}}, "structure": {"cell": {"a": 5.756, "b": 24.38, "c": 6.418}, "sites": [["K", "2a", 0, 0, 0], ["Tl", "4d", 0, 0.2906, 0.512], ["Sn", "4d", 0, 0.387, 0.909], ["Br", "2b", 0, 0.5, 0.7916], ["Br", "4d", 0, 0.1135, 0.3517], ["Br", "4d", 0, 0.2662, 1.034], ["Br", "4d", 0, 0.4163, 0.3101]], "relaxed_in": "r²SCAN+rVV10", "starting_structure": "a calculated one from the Alexandria database"}, "ground_state": {"method": "r²SCAN+rVV10", "program": "our DFT code", "energy_above_hull_meV_per_atom": 81, "magnetic_order": "none"}, "notes_on_the_results": {"notes": ["Part of Tl 6p lies far down, among the s bands, which pull its lower mark down to −15.1 eV, and can pull its centre too, which comes out at −4.86 eV, so neither is given as a value.", "Part of Sn 5p lies far down, among the s bands, which pull its lower mark down to −14.7 eV, and can pull its centre too, which comes out at −4.81 eV, so neither is given as a value.", "The highest energy at which K 3p holds most of the states is −13.81 eV, and the next band begins 2.70 eV above that."]}, "run_times": {"this_property": ["Our DFT code, r²SCAN+rVV10 single point with density of states (12 atoms, 5×5×5 k-mesh, 10×10×10 k-mesh for the density of states): 1.8 min on 16 vCPUs (Intel Xeon)."]}}